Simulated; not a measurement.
{"formula": "Tl2BeF4", "space_group": "Pnma", "property": "Bader charges", "method": {"name": "r²SCAN, with Bader's analysis of the density", "program": "our DFT code", "known_error": "In our tests on over 100 crystals, our DFT code's and VASP's mean charges of an element differed by 0.01 e in the median, and by about 0.3 e at most, in perchlorates, where our DFT code's match a calculation with all the electrons."}, "notes": ["A Bader charge is not an oxidation state: in a salt it's usually smaller, and in an alloy it also counts how the atoms share the space.", "Our own script averages the atoms' charges, and gives any maximum of the density on a bond between two like atoms of a non-metal or metalloid to those atoms.", "The values leave out spin–orbit coupling.", "The remaining notes are on the crystal's structure and ground state.", "Without spin–orbit coupling, the gap in r²SCAN of a halide of Tl or Pb is typically about 10% too narrow.", "With spin–orbit coupling a gap in r²SCAN is usually too narrow, so it needn't be nearer the real one than the gap without."], "structure": {"cell": {"a": 7.705, "b": 5.772, "c": 10.292}, "sites": [["Tl", "4c", 0.0154, 0.25, 0.1895], ["Tl", "4c", 0.3345, 0.25, 0.9085], ["Be", "4c", 0.2576, 0.25, 0.5794], ["F", "4c", 0.2009, 0.25, 0.4335], ["F", "4c", 0.4571, 0.25, 0.5927], ["F", "8d", 0.1789, 0.0295, 0.6429]], "relaxed_in": "r²SCAN", "starting_structure": "a measured one from the Crystallography Open Database"}, "values": {"mean_charges_e": {"Tl": 0.89, "Be": 1.78, "F": -0.89}, "mean_basin_volumes_Å3": {"Tl": 27.1, "Be": 1.3, "F": 14.7}}, "ground_state": {"method": "r²SCAN", "program": "our DFT code", "energy_above_hull_meV_per_atom": 0, "magnetic_order": "none"}, "run_times": {"this_property": ["Our DFT code, r²SCAN single point with Bader charges (28 atoms, 90 k-points): 12 s on 16 vCPUs (AMD EPYC)."]}}